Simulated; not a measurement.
{"formula": "ScHfGe4", "space_group": "Amm2", "property": "orbital make-up of the electronic states", "method": {"name": "r²SCAN, with Löwdin's projections of the states", "program": "our DFT code", "known_error": "In our tests on 61 crystals, our DFT code and VASP agreed within 0.05 eV on a centre and 1 point on a share nine times in ten, but another choice of orbitals often changes a share by 10 to 60% of itself, and typically moves a centre by 0.1 eV, or by 0.3 for an early metal's d and 0.7 for a metal's p."}, "notes": ["Our DFT code projects the states on free atoms' orbitals, made orthogonal by Löwdin's method, and our own script averages over energy, so counts and shares are approximate.", "A shell's centre is the mean energy of the middle 80% of its filled states, over all its element's atoms, and its marks are the means around their 10% and 90% points. Its count includes its share of the bonds, so a formally empty shell has one too.", "Energies are from the Fermi level, and states are counted down to −17 eV. A shell may have gaps between its marks, so its centre is a mean and needn't be a level. Weight in a distant band can pull a mark far out, and the centre too.", "Densities of states are of both spins, and are converged to about 5%, except beside narrow peaks and in dips. Those at the Fermi level are averaged over about 0.1 eV, so beside a steep edge they take in its tail.", "The rest of the states lies in shells that aren't named, such as most elements' outer s, or in no orbital, as between the atoms. Most metals' empty p shells aren't projected on, so their neighbours' counts and shares take in part of that weight.", "The d shell of Sc is wide enough to take in part of the neighbours' states, so its weight in the filled states and at the Fermi level can be too high.", "These states are calculated without spin–orbit coupling, which would split Hf 5d."], "values": {"filled_shells": {"Sc 3d": {"electrons_per_atom": 2.0, "centre_eV": -2.11, "lower_mark_eV": -7.0, "upper_mark_eV": -0.4}, "Hf 5d": {"electrons_per_atom": 3.2, "centre_eV": -2.82, "lower_mark_eV": -8.3, "upper_mark_eV": -0.7}, "Ge 4s": {"electrons_per_atom": 1.4, "centre_eV": -8.66, "lower_mark_eV": -11.7, "upper_mark_eV": -3.6}, "Ge 4p": {"electrons_per_atom": 2.8, "centre_eV": -3.44, "lower_mark_eV": -8.6, "upper_mark_eV": -1.0}}, "states_at_the_fermi_level_per_eV_per_atom": 0.26, "mean_states_per_eV_per_atom_in_ranges_from_the_fermi_level": {"−1.5 to 0 eV": 0.44, "−0.3 to 0 eV": 0.28, "0 to 0.3 eV": 0.25, "0 to 1.5 eV": 0.31}, "shares_at_the_fermi_level_percent": {"Ge 4p": 41, "Sc 3d": 27, "Hf 5d": 24, "Ge 4s": 5, "the rest": 3}, "states_at_the_fermi_level_per_eV_per_atom_of_its_element": {"Sc 3d": 0.43, "Hf 5d": 0.37, "Ge 4s": 0.02, "Ge 4p": 0.16}}, "structure": {"cell": {"a": 3.752, "b": 3.814, "c": 15.151}, "sites": [["Sc", "2a", 0, 0, 0], ["Hf", "2b", 0.5, 0, 0.2111], ["Ge", "2a", 0, 0, 0.3553], ["Ge", "2a", 0, 0, 0.6626], ["Ge", "2b", 0.5, 0, 0.5495], ["Ge", "2b", 0.5, 0, 0.8534]], "relaxed_in": "r²SCAN", "starting_structure": "a calculated one from the Materials Project"}, "ground_state": {"method": "r²SCAN", "program": "our DFT code", "energy_above_hull_meV_per_atom": 0, "magnetic_order": "none"}, "notes_on_the_results": {"notes": ["Within 1.5 eV of the Fermi level the density of states, per eV and atom and averaged over about 0.1 eV, is highest (0.64) at the lower end of that range. Within 1.5 eV of the Fermi level it is lowest (0.19) at +0.45 eV."]}, "run_times": {"this_property": ["Our DFT code, r²SCAN single point with density of states (6 atoms, 10×10×10 k-mesh, 18×18×18 k-mesh for the density of states): 55 s on 16 vCPUs (AMD EPYC)."]}}